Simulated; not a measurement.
{"formula": "Sr3Au2Sn", "space_group": "P4/mmm", "property": "Mössbauer parameters", "of": {"nucleus": "119Sn"}, "method": {"name": "r²SCAN", "program": "dft", "known_error": "In our tests its isomer shifts missed 27 measured ones by 0.12 mm/s on average, and its splittings were typically a quarter off, and too large for tin(II)."}, "notes": ["The parameters are for atoms at rest. Velocities are for the γ ray of 23.87 keV. The splitting has the sign of eQVzz, for the excited level's tabulated quadrupole moment Q of −132 mb (Stone, IAEA, INDC(NDS)-0833, 2021).", "The isomer shift is against CaSnO₃ or SnO₂, from the density at the nucleus by a straight line that is fitted to the measured shifts of 27 sites. How well it ranks similar crystals hasn't been tested.", "Spin–orbit coupling is left out, which can move the gradients at and beside Au and Sn. In our tests it moved some heavy elements' by next to nothing, and Bi's in Bi₂Se₃ by over half."], "structure": {"cell": {"a": 3.836, "c": 11.956}, "sites": [["Sr", "1a", 0, 0, 0], ["Sr", "2g", 0, 0, 0.3196], ["Au", "2h", 0.5, 0.5, 0.1582], ["Sn", "1d", 0.5, 0.5, 0.5]], "relaxed_in": "r²SCAN", "starting_structure": "a calculated one from the Alexandria database"}, "values": {"sites": {"Sn": {"isomer_shift_mm_per_s": 2.25, "quadrupole_splitting_mm_per_s": 1.5, "Vzz_1e21_V_per_m2": -18.1, "asymmetry": 0, "Vzz_axis": "along c"}}}, "ground_state": {"method": "r²SCAN", "program": "dft", "energy_above_hull_meV_per_atom": 68, "magnetic_order": "none"}, "notes_on_the_results": {"notes": ["By Löwdin's projections, Sn's valence shell holds 1.40 s and 2.87 p electrons, of which the p orbital along the axis of Vzz holds 1.13 electrons, and the two across it 0.87 each on average. These counts move charge from anions to cations, so they compare only between sites with like neighbours, and to about 0.03 electron. In our tests such counts followed large changes of a gradient, but not always those of about 10%. In a few test crystals an s electron was worth about +3.6 mm/s of shift, and a p electron −0.4."]}, "run_times": {"this_property": ["r²SCAN single point with electric field gradients (6 atoms, 2,250 k-points): 13 s on 16 vCPUs (AMD EPYC).", "r²SCAN single point with electric field gradients (6 atoms, 1,152 k-points): 22 s on 4 vCPUs (AMD EPYC).", "r²SCAN single point (6 atoms, 486 k-points): 17 s on 4 vCPUs (AMD EPYC).", "Together these used 6.1 vCPU-minutes."]}}